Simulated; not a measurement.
{"formula": "Pd4SbAs", "space_group": "Cmc2_1", "property": "Bader charges", "method": {"name": "r²SCAN, with Bader's analysis of the density", "program": "our DFT code", "known_error": "In our tests on over 100 crystals, our DFT code's and VASP's mean charges of an element differed by 0.01 e in the median, and by about 0.3 e at most, in perchlorates, where our DFT code's match a calculation with all the electrons."}, "notes": ["Sites are numbered by element in the order of the structure's list, and are given only where an element's atoms differ by 0.05 e or more.", "A Bader charge is not an oxidation state: in a salt it's usually smaller, and in an alloy it also counts how the atoms share the space.", "Our own script averages the atoms' charges, and gives any maximum of the density on a bond between two like atoms of a non-metal or metalloid to those atoms.", "Electrons between the atoms, as in an electride, count as an atom's unless the density has a maximum there.", "The values leave out spin–orbit coupling."], "caution": "The crystal's structure or ground state is in some doubt; see the notes after the results.", "values": {"mean_charges_e": {"Pd": -0.16, "Sb": 0.56, "As": 0.1}, "charges_of_unlike_sites_e": {"Pd1": -0.23, "Pd2": -0.14, "Pd3": -0.13, "Pd4": -0.16}, "mean_basin_volumes_Å3": {"Pd": 16.5, "Sb": 17.0, "As": 16.4}}, "structure": {"cell": {"a": 3.33, "b": 17.499, "c": 6.825}, "sites": [["Pd", "4a", 0, 0.0382, 0], ["Pd", "4a", 0, 0.1781, 0.4019], ["Pd", "4a", 0, 0.3258, 0.5434], ["Pd", "4a", 0, 0.4093, 0.1827], ["Sb", "4a", 0, 0.4402, 0.8069], ["As", "4a", 0, 0.2065, 0.7756]], "relaxed_in": "r²SCAN", "starting_structure": "a calculated one from the Open Quantum Materials Database"}, "ground_state": {"method": "r²SCAN", "program": "our DFT code", "energy_above_hull_meV_per_atom": 31, "magnetic_order": "none"}, "notes_on_the_results": {"notes": ["The remaining notes are on the crystal's structure and ground state.", "Another structure of this formula, one from OQMD in space group Cmc2_1 too but with its atoms arranged differently, lies 30 meV per atom below the crystal."]}, "run_times": {"this_property": ["Our DFT code, r²SCAN single point with Bader charges (12 atoms, 450 k-points): 2.5 min on 4 vCPUs (Intel Xeon)."]}}